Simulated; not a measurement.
{"formula": "SiO2", "space_group": "C2/c", "property": "point defect", "of": {"defect": "interstitial Li"}, "method": {"name": "r²SCAN supercell at one k-point, searched from several starting structures in PBEsol, corrected for its size, and set against HSE06's band edges", "program": "VASP 6.6.1, with our DFT code for the band edges and the permittivity, and pydefect 0.10.1 for the correction"}, "notes": ["Charges from +1 to −1 were calculated, in a supercell of 96 atoms whose images lie 11.3 Å apart. There, at one mean-value k-point, away from Γ, VASP relaxed eight defect structures with PBEsol, and then, with r²SCAN, the best at each charge that the defect held. A relaxation stops, often at its first step in the second functional, once it is predicted to gain under 4 meV more in the first or 8 meV in the second, and that gain is counted. One that runs out of steps may have up to 50 meV left. The size correction (after Kumagai and Oba) uses a static permittivity of 5.0 to 5.2 by axis.", "Only its likeliest places were calculated, so a lower one may have been missed. Only the nearest neighbours are listed, so longer bonds may be left out. HSE06 often makes so wide a gap too narrow, by a few tenths of an eV or, in the widest, by over 2 eV, so levels may lie further from one edge or both than is given, and one just inside the true gap may be missed. The edges' error also passes into the formation energies of charged states, and of those with a shallow or localised carrier.", "The remaining notes are on the crystal's structure and ground state.", "The measured crystal that matches it was made under high pressure, and may be only metastable at normal pressure.", "A real form can lie above another if it is made at high pressure or temperature. DFT can also misrank two forms, as r²SCAN puts rutile above anatase, and hcp Co above bcc.", "The gap in r²SCAN is typically 20 to 30% too narrow, by our tests."], "caution": "The crystal's structure or ground state is in some doubt; see the notes after the results.", "structure": {"cell": {"a": 7.148, "b": 12.396, "c": 7.134, "beta": 119.56}, "sites": [["Si", "8f", 0.1822, 0.1415, 0.0725], ["Si", "8f", 0.216, 0.4081, 0.4588], ["O", "4c", 0.25, 0.25, 0], ["O", "4e", 0, 0.3659, 0.25], ["O", "8f", 0.0759, 0.1261, 0.5606], ["O", "8f", 0.209, 0.4617, 0.977], ["O", "8f", 0.2343, 0.3536, 0.6721]], "relaxed_in": "r²SCAN", "starting_structure": "a measured one from the Crystallography Open Database"}, "values": {"host_band_gap_eV": 7.71, "stable_charges": [1, 0], "further_charges_may_be_stable": true, "transition_levels": [{"charges": "+1/0", "above_valence_band_eV": 6.33, "below_conduction_band_eV": 1.38, "kind": "electron localised at the defect"}], "formation_energy_with_fermi_level_at_valence_band_top_eV": {"+1": -3.53, "0": 2.8}, "formation_energy_with_fermi_level_in_mid_gap_eV": 0.32, "growth_for_these_energies": {"favours_the_defect": "most", "chemical_potentials_from_elements_at_0_K_eV": {"Li": -1.49}, "in_equilibrium_with": ["elemental Si", "solid Li₂Si₃O₇ from the Materials Project"]}, "unpaired_electrons": {"+1": 0, "0": 1}, "capture_of_a_carrier": {"charge_before": 0, "captures": "hole", "zero_phonon_line_eV": 6.33, "relaxation_energy_eV": 3.06, "mean_phonon_energy_meV": 66, "huang_rhys_factor": 46.4, "classical_barrier_to_nonradiative_capture_eV": 0.87, "emission_peak_if_radiative_eV": 3.26, "emission_width_at_300_K_eV": 1.15}}, "ground_state": {"method": "r²SCAN", "program": "our DFT code", "energy_above_hull_meV_per_atom": 14, "magnetic_order": "none"}, "notes_on_the_results": {"notes": ["Aligned by the mean electrostatic potential, HSE06's valence-band top lies 0.88 eV below r²SCAN's, and its conduction-band bottom 0.29 eV above r²SCAN's, whose gap is 6.53 eV with the supercell's settings. Unless it is said below, a deep level stays put while those edges move, so its depth changes by that edge's shift.", "At the level (+1/0) the electron is localised on and around one Si (one with 4 O neighbours). Its energy is taken from the orbital that it fills, in the distorted cell with that orbital empty, since r²SCAN would spread it out, and moves with the conduction-band bottom from r²SCAN to HSE06. It isn't known whether the defect can turn negative, since no starting structure put a second electron into the first one's distortion.", "At a charge of +1, it has 4 O at 1.83 to 1.90 Å. At a charge of 0 the defect has the localised electron. 37% of its orbital is on one Si, with 46% in all on two O nearby. The Si's 4 bonds to O, of 1.59 to 1.66 Å, lengthen by between 0.09 and 0.15 Å. At one O, the angle between its two bonds closes from 135° to 114°.", "From its element at 0 K, whatever else that would form, it costs 1.49 eV less.", "At a charge of 0 the defect can capture a hole from the valence-band top, which frees 6.33 eV. The atoms then move, by 3.9 amu^½ Å in mass-weighted distance, and give 3.06 eV to phonons, so the emission peaks at 3.26 eV. Of that relaxation, 0.36 eV is the correction for the cell's size, mostly for the ions' polarisation beyond it. The motion and its forces are only those within the cell. By the forces that set off that motion, the phonons' mean energy is 66 meV, and so the Huang–Rhys factor is 46. That makes the band 1.06 eV wide at half its height in the cold, and 1.15 eV at 300 K. The two states' parabolas cross 0.87 eV up, which is the classical barrier to capture without light. Any error in HSE06's gap passes into these energies. Stiff modes rule the phonons' mean energy, so the Huang–Rhys factor is a lower bound. The hole is taken from its band's edge, though by this method it first traps itself in this crystal, by 0.60 eV, which would lower the zero-phonon line by as much. In our tests in GaN, this method's emission peaks were 0.15 to 0.9 eV too low.", "O₂ is taken as no richer than at 1000 K and 1 bar, and all else is at 0 K. With the Fermi level less than 3.53 eV above the valence-band top its energy is below zero, so it would form until it had pushed the Fermi level back.", "The remaining notes are on the crystal's structure and ground state.", "The crystal lies 14 meV per atom above another structure of this formula, a measured one (COD 9005017) in space group P3_221."], "on_the_method": {"known_error": "This sort of defect wasn't checked systematically, but donors' levels deeper than 0.1 eV were 0.4 eV from measured ones on average, and anion vacancies' 0.6 eV; formation energies were 0.5 eV off for Schottky and Frenkel pairs, nearly all in halides, and a like calculation of neutral oxygen vacancies was 0.8 eV off."}}, "run_times": {"this_property": ["Our DFT code, r²SCAN single point (24 atoms, 40 k-points): 9 s on 4 vCPUs (Intel Xeon Platinum 8488C).", "Our DFT code, HSE06 single point with band energies (24 atoms, 3×3×3 k-mesh, bands at 1 k-point): 50 s on 16 vCPUs (Intel Xeon).", "Our DFT code, r²SCAN single point with band energies (24 atoms, 4×4×4 k-mesh, bands at 4 k-points): 15 s on 4 vCPUs (Intel Xeon 6975P-C).", "Our DFT code, r²SCAN DFPT Γ-point phonons, permittivity and Born charges with their ground state (24 atoms, 40 k-points, further k-points of its own for the field's response): 2.4 min on 4 vCPUs (Intel Xeon 6975P-C).", "pydefect, finite-size charge corrections, 14 runs: 2 to 4 s each on 4 vCPUs, summing to 35 s.", "Its runs, timed or not, include those on the perfect crystal, and any on an element, but not those behind its hull of competing phases."]}}